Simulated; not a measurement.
{"formula": "CaNb4O8", "space_group": "Cm", "property": "relaxed structure and formation energy", "method": {"name": "r²SCAN", "program": "dft", "known_error": "On oxides and halides in our tests, it missed measured formation enthalpies by 0.07 eV per atom and volumes by 1% on average. Its competing phases and elements may have used any of our builds. Put on one zero, their energies agreed within 0.13 meV per atom in nine of ten, but about one magnetic run in fifty ended in another state."}, "notes": ["A learned potential took the relaxation's first steps, and DFT finished it. No distortion of lower symmetry was looked for, except any that an order of spins or orbitals brings, so the crystal may be unstable against one.", "The hull is built from a list of measured and predicted phases of these elements, in the same method. Most of those were relaxed by a learned potential and then loosely by DFT, which in a few left the potential's cell as it was.", "In our tests the cohesive energies of 22 transition metals missed by 0.4 eV per atom on average, and a compound carries its elements' errors in proportion.", "The states at the Fermi level are averaged over about 0.1 eV.", "A label such as Ca1 counts that element's sites, in the structure's order.", "The formation energy is relative to fcc Ca, bcc Nb and O₂ molecules.", "The relaxed crystal is itself among the listed phases, one from the Materials Project."], "structure": {"cell": {"a": 9.67, "b": 10.314, "c": 9.663, "beta": 95.02}, "sites": [["Ca", "2a", 0, 0, 0], ["Ca", "2a", 0.2537, 0, 0.249], ["Ca", "2a", 0.5295, 0, 0.5254], ["Nb", "2a", 0.0277, 0, 0.5276], ["Nb", "2a", 0.2278, 0, 0.7263], ["Nb", "2a", 0.5312, 0, 0.0255], ["Nb", "2a", 0.7295, 0, 0.2258], ["Nb", "4b", 0.0138, 0.2168, 0.7413], ["Nb", "4b", 0.0177, 0.2813, 0.242], ["Nb", "4b", 0.2423, 0.2818, 0.0094], ["Nb", "4b", 0.2462, 0.2176, 0.5168], ["O", "4b", 0.0832, 0.3605, 0.8953], ["O", "4b", 0.0939, 0.1328, 0.3906], ["O", "4b", 0.1293, 0.1674, 0.1271], ["O", "4b", 0.1318, 0.3238, 0.6287], ["O", "4b", 0.1674, 0.1312, 0.8655], ["O", "4b", 0.1723, 0.3654, 0.3645], ["O", "4b", 0.3665, 0.366, 0.1659], ["O", "4b", 0.3688, 0.1319, 0.669], ["O", "4b", 0.3806, 0.3325, 0.8806], ["O", "4b", 0.385, 0.1562, 0.3796], ["O", "4b", 0.393, 0.1322, 0.0909], ["O", "4b", 0.3986, 0.3598, 0.58]], "relaxed_in": "r²SCAN", "before_relaxation": {"source": "a calculated one from the Materials Project", "space_group": "Cm", "cell": {"a": 9.745, "b": 10.402, "c": 9.738, "beta": 94.79}, "sites": [["Ca", "2a", 0, 0, 0], ["Ca", "2a", 0.2541, 0, 0.2487], ["Ca", "2a", 0.5292, 0, 0.5249], ["Nb", "2a", 0.0282, 0, 0.5274], ["Nb", "2a", 0.2274, 0, 0.7255], ["Nb", "2a", 0.531, 0, 0.0254], ["Nb", "2a", 0.7291, 0, 0.2252], ["Nb", "4b", 0.0138, 0.2172, 0.7412], ["Nb", "4b", 0.0183, 0.2801, 0.241], ["Nb", "4b", 0.2415, 0.2807, 0.01], ["Nb", "4b", 0.2465, 0.2179, 0.5163], ["O", "4b", 0.083, 0.3605, 0.8951], ["O", "4b", 0.0947, 0.1322, 0.39], ["O", "4b", 0.129, 0.1641, 0.1264], ["O", "4b", 0.1318, 0.3252, 0.6283], ["O", "4b", 0.1669, 0.1307, 0.8652], ["O", "4b", 0.1719, 0.3659, 0.3643], ["O", "4b", 0.3664, 0.3666, 0.165], ["O", "4b", 0.3692, 0.1313, 0.6683], ["O", "4b", 0.3807, 0.3334, 0.8804], ["O", "4b", 0.385, 0.1549, 0.3795], ["O", "4b", 0.3926, 0.1318, 0.0913], ["O", "4b", 0.3986, 0.36, 0.5795]]}}, "values": {"formation_energy_eV_per_atom": -2.875, "energy_above_hull_meV_per_atom": 0, "cohesive_energy_eV_per_atom": 6.76, "band_gap_eV": 0.0, "states_at_fermi_level_per_eV_per_atom": 0.23, "unenhanced_sommerfeld_coefficient_mJ_per_K2_per_mol_of_atoms": 0.53, "density_g_per_cm3": 5.6, "volume_Å3_per_atom": 12.31, "magnetic_order": "none", "dimensions_of_bonding": 3, "is_polar": true, "nearest_neighbours_Å": {"Nb–O": 1.95, "Ca–O": 2.26}, "neighbours": {"Ca1 and Ca2": "8 O at 2.33 to 2.55 Å", "Ca3": "8 O at 2.26 to 2.57 Å", "Nb1, Nb2, Nb3 and Nb4": "4 O at 2.00 to 2.05 Å and 5 Nb (1 at 2.60 and 4 at 3.04 to 3.09 Å)", "Nb5, Nb6, Nb7 and Nb8": "6 O at 1.95 to 2.22 Å and 2 Nb at 3.04 to 3.09 Å [NbO₆ octahedron, uneven bonds, angles 73 to 128°]", "O1 and O12": "3 Nb at 1.99 to 2.17 Å", "O2, O5, O6, O7, O8 and O11": "3 Nb at 2.01 to 2.22 Å and 1 Ca at 2.52 to 2.57 Å", "O3": "2 Nb at 2.00 and 2.02 Å (108° apart) and 2 Ca at 2.36 and 2.40 Å", "O4": "2 Nb at 1.95 and 1.98 Å (112° apart) and 1 Ca at 2.26 Å", "O9": "2 Nb at 1.98 and 2.01 Å (150° apart) and 1 Ca at 2.33 Å", "O10": "2 Nb at 2.03 and 2.07 Å (144° apart) and 2 Ca at 2.35 and 2.49 Å"}, "shortest_distances_of_other_pairs_Å": {"Ca–Ca": 3.28, "Ca–Nb": 3.37}, "lowest_mixture_of_other_formulas": [{"formula": "CaNb10O18", "space_group": "Pc", "share_of_atoms": 0.558, "formation_energy_eV_per_atom": -2.757, "structure_is_by_analogy": true}, {"formula": "CaNb2O4", "space_group": "Pbcm", "share_of_atoms": 0.269, "formation_energy_eV_per_atom": -2.928, "structure_is_from": "the Materials Project"}, {"formula": "CaNb2O6", "space_group": "Pbcn", "share_of_atoms": 0.173, "formation_energy_eV_per_atom": -3.127, "structure_is_from": "the Materials Project"}], "energy_above_that_mixture_meV_per_atom": -8}, "notes_on_the_results": {"notes": ["Through their 8 O, Ca1 and Ca3 each share edges with 1 Ca and 10 Nb. Through its 8 O, Ca2 shares edges with 2 Ca and 10 Nb. Through its 4 to 6 O, each Nb shares edges with 1 to 4 Ca and 0 to 2 Nb, and corners with 6 to 8 Nb (Nb–O–Nb 97 to 150°).", "Another structure of this formula, one from the Materials Project in space group Pmmn, is level with the crystal, and has nearly the same volume.", "No lower state came from starting with parallel or opposed spins."]}, "run_times": {"relaxation_and_ground_state": ["The learned potential PET-MAD, first guess at the structure, which DFT may not use (39 atoms): 15 s on 4 vCPUs (Intel Xeon).", "r²SCAN single point, 26 runs: from 11 s (39 atoms, 48 k-points, light settings) to 90 s (78 atoms, 24 k-points, spin-polarised, light settings) on 16 vCPUs (AMD EPYC), summing to 16 min.", "r²SCAN relaxation (39 atoms, 96 k-points, 7 steps): 69 s on 16 vCPUs (AMD EPYC).", "r²SCAN single point with band energies (39 atoms, 96 k-points, bands at 161 k-points): 2.2 min on 16 vCPUs (AMD EPYC).", "Together these used 5.2 vCPU-hours."]}}